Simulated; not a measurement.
{"formula": "La2Mg3Ag4", "space_group": "Cmce", "property": "orbital make-up of the electronic states", "method": {"name": "r²SCAN, with Löwdin's projections of the states", "program": "our DFT code", "known_error": "In our tests on 61 crystals, our DFT code and VASP agreed within 0.05 eV on a centre and 1 point on a share nine times in ten, but another choice of orbitals often changes a share by 10 to 60% of itself, and typically moves a centre by 0.1 eV, or by 0.3 for an early metal's d and 0.7 for a metal's p."}, "notes": ["Our DFT code projects the states on free atoms' orbitals, made orthogonal by Löwdin's method, and our own script averages over energy, so counts and shares are approximate.", "A shell's centre is the mean energy of the middle 80% of its filled states, over all its element's atoms, and its marks are the means around their 10% and 90% points. Its count includes its share of the bonds, so a formally empty shell has one too.", "Energies are from the Fermi level, and states are counted down to −12 eV, or −17 for La 5d. A shell may have gaps between its marks, so its centre is a mean and needn't be a level. Weight in a distant band can pull a mark far out, and the centre too.", "Densities of states are of both spins, and are converged to about 5%, except beside narrow peaks and in dips. Those at the Fermi level are averaged over about 0.1 eV, so beside a steep edge they take in its tail.", "The rest of the states lies in shells that aren't named, such as most elements' outer s, or in no orbital, as between the atoms. Most metals' empty p shells aren't projected on, so their neighbours' counts and shares take in part of that weight.", "The d shell of La is wide enough to take in part of the neighbours' states, so its weight in the filled states and at the Fermi level can be too high.", "The f shell of La is empty in the free atom, so its count is mixed in from other states, and its weight in the filled states and at the Fermi level depends much on the projection."], "values": {"filled_shells": {"La 5d": {"electrons_per_atom": 2.5, "centre_eV": -1.67, "lower_mark_eV": -5.0, "upper_mark_eV": -0.2}, "La 4f": {"electrons_per_atom": 0.1, "centre_eV": -1.45, "lower_mark_eV": -5.2, "upper_mark_eV": -0.1}, "Ag 4d": {"electrons_per_atom": 9.8, "centre_eV": -5.15, "lower_mark_eV": -5.7, "upper_mark_eV": -4.6}}, "states_at_the_fermi_level_per_eV_per_atom": 0.71, "mean_states_per_eV_per_atom_in_ranges_from_the_fermi_level": {"−1.5 to 0 eV": 0.49, "−0.3 to 0 eV": 0.67, "0 to 0.3 eV": 0.63, "0 to 1.5 eV": 0.76}, "shares_at_the_fermi_level_percent": {"La 5d": 55, "La 4f": 4, "Ag 4d": 3, "the rest": 38}, "states_at_the_fermi_level_per_eV_per_atom_of_its_element": {"La 5d": 1.75, "La 4f": 0.14, "Ag 4d": 0.05}}, "structure": {"cell": {"a": 6.24, "b": 17.025, "c": 7.928}, "sites": [["La", "8f", 0, 0.1067, 0.4111], ["Mg", "4a", 0, 0, 0], ["Mg", "8e", 0.25, 0.2704, 0.25], ["Ag", "8e", 0.25, 0.4368, 0.25], ["Ag", "8f", 0, 0.1718, 0.0197]], "relaxed_in": "r²SCAN", "starting_structure": "a calculated one from the Alexandria database"}, "ground_state": {"method": "r²SCAN", "program": "our DFT code", "energy_above_hull_meV_per_atom": 62, "magnetic_order": "none"}, "notes_on_the_results": {"notes": ["Within 1.5 eV of the Fermi level the density of states, per eV and atom and averaged over about 0.1 eV, is highest (0.94) at +1.30 eV. Within 1.5 eV of the Fermi level it is lowest (0.31) at −1.35 eV."]}, "run_times": {"this_property": ["Our DFT code, r²SCAN single point with density of states (18 atoms, 180 k-points, 1,089-point k-mesh for the density of states): 95 s on 16 vCPUs (Intel Xeon)."]}}